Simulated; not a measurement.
{"formula": "Sc5Ga", "space_group": "Cm", "property": "plasma frequency and Fermi velocity", "method": {"name": "r²SCAN", "program": "The DFT code and BoltzTraP2 26.3.1", "known_error": "In our tests on 28 metals, its plasma frequencies missed the measured ones by 13% in the median and were mostly too high, most of all in the magnets Fe and FeSn, at 1.7 and 2.6 times the measured."}, "notes": ["BoltzTraP2 interpolated the bands from 548 irreducible k-points. The sums over the Fermi surface are at 300 K, without spin–orbit coupling. The plasma frequency is Drude's, unscreened. All electrons are taken to have one mean free path λ, which isn't calculated. Correlations that make electrons heavier are left out.", "These are the figures of the magnetic order that is given, and can change much with that order.", "The remaining notes are on the crystal's structure and ground state.", "r²SCAN can give a metal moments that are too large, or that the real one lacks, and can choose the wrong order."], "caution": "Some of these results are doubtful; see the notes after them.", "structure": {"cell": {"a": 11.614, "b": 3.302, "c": 8.387, "beta": 121.24}, "sites": [["Sc", "2a", 0, 0, 0], ["Sc", "2a", 0.0312, 0, 0.3784], ["Sc", "2a", 0.2655, 0, 0.977], ["Sc", "2a", 0.4674, 0, 0.6661], ["Sc", "2a", 0.7443, 0, 0.3072], ["Ga", "2a", 0.7459, 0, 0.6638]], "relaxed_in": "r²SCAN", "starting_structure": "a calculated one from the Alexandria database"}, "values": {"plasma_frequency_eV": 1.96, "rms_fermi_velocity_1e5_m_per_s": 2.44, "resistivity_times_mean_free_path_1e-16_ohm_m2": 34.9, "lowest_plasma_frequency_eV": 0.54, "highest_plasma_frequency_eV": 3.28, "resistivity_times_mean_free_path_along_best_axis_1e-16_ohm_m2": 13.0, "resistivity_times_mean_free_path_along_worst_axis_1e-16_ohm_m2": 319}, "ground_state": {"method": "r²SCAN", "program": "dft", "energy_above_hull_meV_per_atom": 86, "magnetic_order": "antiferromagnetic"}, "notes_on_the_results": {"notes": ["The plasma frequency is 3.28 eV along b, 0.72 at 12° from the normal to the ab plane and 0.54 at 12° from a, with a root mean square of 1.96. On their own k-mesh, these sums have 0.57 states per eV and atom at the Fermi level.", "The resistivity times λ is 13.0 × 10⁻¹⁶ Ω m² along b, 170 at 12° from c and 319 at 12° from the normal to the bc plane, with a harmonic mean of 34.9.", "Its free electrons move almost only along one direction. Such a metal often opens a gap by a Peierls distortion, which needs a larger cell or less symmetry than the relaxation allows.", "The remaining notes are on the crystal's structure and ground state.", "Another structure of this formula, one from Alexandria in space group Cmmm, lies 5 meV per atom below the crystal."]}, "run_times": {"this_property": ["r²SCAN single point with band energies, 5 runs (12 atoms, 378 k-points, spin-polarised): from 87 s (bands at 217 k-points) to 4.8 min (bands at 320 k-points) on 16 vCPUs, summing to 15 min.", "BoltzTraP2, band interpolation and Boltzmann transport, 3 runs (12 atoms, 20 bands): from 4 s (80 irreducible k-points) to 4 s (548 irreducible k-points) on 4 vCPUs (AMD EPYC), summing to 12 s.", "Together these used 4.1 vCPU-hours."]}}